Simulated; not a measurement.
{"series": "interstitial O in a stack of amorphous ZrO₂ on amorphous Al₂O₃, by its depth at interface 2, amorphous ZrO₂ over amorphous Al₂O₃", "what_changes": "its depth, and with it the local bonds and strain, and the potential of any built-in field, which in a glass is an accident of this small cell", "about": "These values are gathered from the members' own records, and the series may have further members that aren't given here. A pair of members is compared in the methods that have both. The methods disagree on it if two put it in opposite orders, each by more than any stated margin, and it's otherwise too close to tell if one is within that margin. Signs are counted likewise. A percentage is null where the mean size is within the margin. Agreement between methods doesn't show that they're right.", "quantities": [{"quantity": "the formation energy of charge 0, in eV, with atoms exchanged with their elements", "methods_and_checks": ["Plane-wave PAW DFT, with waves that fade out about a cutoff of 510 eV and end at 561, the one k-point (¼, ¼, ¼) and 0.01 eV of Gaussian smearing. The meta-GGA r²SCAN and the screened hybrid HSE06 each relaxed all the atoms, at a fixed lattice. Each cell is a periodic stack of 200 to 350 atoms or so, and a charge's images are corrected for in a model of layered dielectrics. Each charge has the lowest form that a search found near that site with the charge kept at the defect. Where a level lies outside the stack's gap, one of its charges is only metastable, and may lie several eV over a form that gives its carrier to the bands. A layer's band edges are calculated apart, in the same functional on a k-mesh, and lined up by the potential at its inner atoms. They are the bulk material's, and lack a thin layer's confinement, though a monolayer's are those of the lone sheet. A crystal's have r²SCAN's shift from spin–orbit coupling, which nothing else has, and a glass's lie in the tails of its bands. Against 10 measured levels of dangling bonds at Si and SiC under SiO₂, HSE06 was 0.58 eV off on average (28% of the gap). That failed our check, as it did no better between like cases than predicting no change. On Si its +1/0 levels were on average 0.31 eV too low (28%), and its 0/−1 levels 0.13 eV too high (12%). On SiC those of a C adatom over a second-layer C, which may not be the measured centre, were 2.01 eV too high (62%). Against 46 measured levels of main-group defects in bulk crystals, placed in the middle of such stacks' channels, HSE06 gave a value for 43, and was 0.13 eV off on average (7% of the gap). That missed our marks, but beat predicting no change between like cases. Against 24 measured levels of transition metals placed likewise, HSE06 was 0.18 eV off on average (13% of the gap). That passed our check. Against 9 measured levels in insulators, which are less surely assigned, HSE06 gave a value for 7, and was 0.54 eV off on average (8% of the insulator's calculated gap), mostly too low. That missed our marks, but beat predicting no change between like cases. Against 36 measured valence offsets at insulators, HSE06 was 0.73 eV off on average (36% of their size), mostly too low. That missed our marks, but beat predicting no change between like cases. HSE06's isotropic hyperfine couplings were a median of 22% from 9 measured ones. That missed our marks, but beat predicting no change between like cases."], "members": [{"member": "5.5 Å into the amorphous Al₂O₃ from interface 1, amorphous ZrO₂ under amorphous Al₂O₃ (started beside O185)", "note": "Its own record counts from the other face of amorphous ZrO₂, whose edge differs by +0.06 eV in HSE06. In charge 0 the atoms ended in different forms in HSE06 and r²SCAN, so part of their difference is one of structure. In HSE06's charge 0, −1 and −2 the stack has rebonded well beyond the defect, and an atom over 5 Å away has moved by over 1 Å. Its energy and levels include that rearrangement. In HSE06's charge 0 the atoms that have moved or rebonded reach nearly or right across the cell, so that form may need its own periodic images. ", "HSE06": 1.39, "HISS": 1.33, "r²SCAN": 1.25}, {"member": "5.1 Å into the amorphous Al₂O₃ from interface 2, amorphous ZrO₂ over amorphous Al₂O₃ (started beside O203)", "note": "In HSE06's charge 0, −1 and −2 the added atom has displaced one of the stack's own, which leaves O174 as the interstitial. A cell of twice the area moves HSE06's energy of charge −2 by +0.24 eV, so the values aren't converged to better than that.", "HSE06": 1.09, "HISS": 1.06, "r²SCAN": 0.94}, {"member": "2.6 Å into the amorphous Al₂O₃ from interface 2, amorphous ZrO₂ over amorphous Al₂O₃ (started beside O214)", "note": "In HSE06's charge −1 and −2 the added atom has displaced one of the stack's own, which leaves O174 as the interstitial. A cell of twice the area moves HSE06's energy of charge −2 by +0.16 eV, so the values aren't converged to better than that.", "HISS": 1.12}, {"member": "1.2 Å into the amorphous Al₂O₃ from interface 2, amorphous ZrO₂ over amorphous Al₂O₃ (started beside O202)", "note": "In HSE06's charge −2 the added atom has displaced one of the stack's own, which leaves O46 as the interstitial. A cell of twice the area moves HSE06's energy of charge −2 by +0.28 eV, so the values aren't converged to better than that.", "HSE06": 0.6, "HISS": 0.54, "r²SCAN": 0.49}, {"member": "0.2 Å into the amorphous Al₂O₃ from interface 2, amorphous ZrO₂ over amorphous Al₂O₃ (started beside O230)", "note": "In HSE06's charge −2 the added atom has displaced one of the stack's own, which leaves O113 as the interstitial. A cell of twice the area moves HSE06's energy of charge −2 by +0.25 eV, so the values aren't converged to better than that.", "HSE06": 0.74, "HISS": 0.7, "r²SCAN": 0.61}, {"member": "0.2 Å into the amorphous Al₂O₃ from interface 2, amorphous ZrO₂ over amorphous Al₂O₃ (started beside O177)", "note": "In a cell of twice the area, charge −2 relaxed to other bonds, which is part of its change there.", "HSE06": 0.74, "HISS": 0.7, "r²SCAN": 0.61}, {"member": "3.2 Å into the amorphous ZrO₂ from interface 2, amorphous ZrO₂ over amorphous Al₂O₃ (started beside O198)", "note": "In charge +1 the atoms ended in different forms in HSE06 and r²SCAN, so part of their difference is one of structure. In HSE06's charge −1 the added atom has displaced one of the stack's own, which leaves O229 as the interstitial. ", "HSE06": 0.84, "HISS": 0.78, "r²SCAN": 0.68}, {"member": "4.4 Å into the amorphous ZrO₂ from interface 2, amorphous ZrO₂ over amorphous Al₂O₃ (started beside O58)", "note": "In HSE06 these atoms have left their sites in the clean stack, by up to 1.5 Å: in charge −2, O229. The energies and levels of such a charge include that rearrangement. In charge +1 the atoms ended in different forms in HSE06 and r²SCAN, so part of their difference is one of structure. In HSE06's charge −2 the added atom has displaced one of the stack's own, which leaves O229 as the interstitial. ", "HSE06": 0.83, "HISS": 0.78, "r²SCAN": 0.68}]}, {"quantity": "the level 0/−1, in eV over the valence edge of amorphous ZrO₂", "methods_and_checks": ["Plane-wave PAW DFT, with waves that fade out about a cutoff of 510 eV and end at 561, the one k-point (¼, ¼, ¼) and 0.01 eV of Gaussian smearing. The meta-GGA r²SCAN and the screened hybrid HSE06 each relaxed all the atoms, at a fixed lattice. Each cell is a periodic stack of 200 to 350 atoms or so, and a charge's images are corrected for in a model of layered dielectrics. Each charge has the lowest form that a search found near that site with the charge kept at the defect. Where a level lies outside the stack's gap, one of its charges is only metastable, and may lie several eV over a form that gives its carrier to the bands. A layer's band edges are calculated apart, in the same functional on a k-mesh, and lined up by the potential at its inner atoms. They are the bulk material's, and lack a thin layer's confinement, though a monolayer's are those of the lone sheet. A crystal's have r²SCAN's shift from spin–orbit coupling, which nothing else has, and a glass's lie in the tails of its bands. Against 10 measured levels of dangling bonds at Si and SiC under SiO₂, HSE06 was 0.58 eV off on average (28% of the gap). That failed our check, as it did no better between like cases than predicting no change. On Si its +1/0 levels were on average 0.31 eV too low (28%), and its 0/−1 levels 0.13 eV too high (12%). On SiC those of a C adatom over a second-layer C, which may not be the measured centre, were 2.01 eV too high (62%). Against 46 measured levels of main-group defects in bulk crystals, placed in the middle of such stacks' channels, HSE06 gave a value for 43, and was 0.13 eV off on average (7% of the gap). That missed our marks, but beat predicting no change between like cases. Against 24 measured levels of transition metals placed likewise, HSE06 was 0.18 eV off on average (13% of the gap). That passed our check. Against 9 measured levels in insulators, which are less surely assigned, HSE06 gave a value for 7, and was 0.54 eV off on average (8% of the insulator's calculated gap), mostly too low. That missed our marks, but beat predicting no change between like cases. Against 36 measured valence offsets at insulators, HSE06 was 0.73 eV off on average (36% of their size), mostly too low. That missed our marks, but beat predicting no change between like cases. HSE06's isotropic hyperfine couplings were a median of 22% from 9 measured ones. That missed our marks, but beat predicting no change between like cases."], "members": [{"member": "in charge 0, 5.5 Å into the amorphous Al₂O₃ from interface 1, amorphous ZrO₂ under amorphous Al₂O₃; in charge −1, 5.5 Å into the amorphous Al₂O₃ from interface 1, amorphous ZrO₂ under amorphous Al₂O₃ (started beside O185)", "note": "In HSE06 these two charges are never the lowest together. Its own record counts from the other face of amorphous ZrO₂, whose edge differs by +0.06 eV in HSE06. In charge 0 the atoms ended in different forms in HSE06 and r²SCAN, so part of their difference is one of structure. In HSE06's charge 0, −1 and −2 the stack has rebonded well beyond the defect, and an atom over 5 Å away has moved by over 1 Å. Its energy and levels include that rearrangement. In HSE06's charge 0 the atoms that have moved or rebonded reach nearly or right across the cell, so that form may need its own periodic images. ", "HSE06": 1.85, "HISS": 2.46, "TASK": 0.66, "r²SCAN": 0.93}, {"member": "in charge 0, 5.1 Å into the amorphous Al₂O₃ from interface 2, amorphous ZrO₂ over amorphous Al₂O₃; in charge −1, 4.9 Å into the amorphous Al₂O₃ from interface 2, amorphous ZrO₂ over amorphous Al₂O₃ (started beside O203)", "note": "In HSE06 these two charges are never the lowest together. In HSE06's charge 0, −1 and −2 the added atom has displaced one of the stack's own, which leaves O174 as the interstitial. A cell of twice the area moves HSE06's energy of charge −2 by +0.24 eV, so the values aren't converged to better than that.", "HSE06": 2.26, "HISS": 2.77, "TASK": 1.32, "r²SCAN": 1.29}, {"member": "in charge 0, 2.6 Å into the amorphous Al₂O₃ from interface 2, amorphous ZrO₂ over amorphous Al₂O₃; in charge −1, 4.9 Å into the amorphous Al₂O₃ from interface 2, amorphous ZrO₂ over amorphous Al₂O₃ (started beside O214)", "note": "In HSE06 these two charges are never the lowest together. In HSE06's charge −1 and −2 the added atom has displaced one of the stack's own, which leaves O174 as the interstitial. A cell of twice the area moves HSE06's energy of charge −2 by +0.16 eV, so the values aren't converged to better than that.", "HSE06": 2.17, "HISS": 2.71, "TASK": 1.24}, {"member": "in charge 0, 1.2 Å into the amorphous Al₂O₃ from interface 2, amorphous ZrO₂ over amorphous Al₂O₃; in charge −1, 1.0 Å into the amorphous Al₂O₃ from interface 2, amorphous ZrO₂ over amorphous Al₂O₃ (started beside O202)", "note": "In HSE06 these two charges are never the lowest together. In HSE06's charge −2 the added atom has displaced one of the stack's own, which leaves O46 as the interstitial. A cell of twice the area moves HSE06's energy of charge −2 by +0.28 eV, so the values aren't converged to better than that.", "HSE06": 2.6, "TASK": 1.84, "r²SCAN": 1.66}, {"member": "in charge 0, 0.2 Å into the amorphous Al₂O₃ from interface 2, amorphous ZrO₂ over amorphous Al₂O₃; in charge −1, 0.2 Å into the amorphous Al₂O₃ from interface 2, amorphous ZrO₂ over amorphous Al₂O₃ (started beside O230)", "note": "In HSE06 these two charges are never the lowest together. In HSE06's charge −2 the added atom has displaced one of the stack's own, which leaves O113 as the interstitial. A cell of twice the area moves HSE06's energy of charge −2 by +0.25 eV, so the values aren't converged to better than that.", "HSE06": 2.42, "HISS": 3.01, "TASK": 1.5, "r²SCAN": 1.44}, {"member": "in charge 0, 0.2 Å into the amorphous Al₂O₃ from interface 2, amorphous ZrO₂ over amorphous Al₂O₃; in charge −1, 0.2 Å into the amorphous Al₂O₃ from interface 2, amorphous ZrO₂ over amorphous Al₂O₃ (started beside O177)", "note": "In HSE06 these two charges are never the lowest together. In a cell of twice the area, charge −2 relaxed to other bonds, which is part of its change there.", "HSE06": 2.43, "HISS": 3.02, "TASK": 1.47, "r²SCAN": 1.44}, {"member": "in charge 0, 3.2 Å into the amorphous ZrO₂ from interface 2, amorphous ZrO₂ over amorphous Al₂O₃; in charge −1, 4.5 Å into the amorphous ZrO₂ from interface 2, amorphous ZrO₂ over amorphous Al₂O₃ (started beside O198)", "note": "In HSE06 these two charges are never the lowest together. In charge +1 the atoms ended in different forms in HSE06 and r²SCAN, so part of their difference is one of structure. In HSE06's charge −1 the added atom has displaced one of the stack's own, which leaves O229 as the interstitial. ", "HSE06": 2.02, "HISS": 2.48, "r²SCAN": 1.08}, {"member": "in charge 0, 4.4 Å into the amorphous ZrO₂ from interface 2, amorphous ZrO₂ over amorphous Al₂O₃; in charge −1, 4.5 Å into the amorphous ZrO₂ from interface 2, amorphous ZrO₂ over amorphous Al₂O₃ (started beside O58)", "note": "In HSE06 these two charges are never the lowest together. In HSE06 these atoms have left their sites in the clean stack, by up to 1.5 Å: in charge −2, O229. The energies and levels of such a charge include that rearrangement. In charge +1 the atoms ended in different forms in HSE06 and r²SCAN, so part of their difference is one of structure. In HSE06's charge −2 the added atom has displaced one of the stack's own, which leaves O229 as the interstitial. ", "HSE06": 2.03, "HISS": 2.49, "TASK": 1.2, "r²SCAN": 1.1}]}, {"quantity": "the formation energy of charge −1, in eV, with atoms exchanged with their elements and the Fermi level at the valence edge of amorphous ZrO₂", "methods_and_checks": ["Plane-wave PAW DFT, with waves that fade out about a cutoff of 510 eV and end at 561, the one k-point (¼, ¼, ¼) and 0.01 eV of Gaussian smearing. The meta-GGA r²SCAN and the screened hybrid HSE06 each relaxed all the atoms, at a fixed lattice. Each cell is a periodic stack of 200 to 350 atoms or so, and a charge's images are corrected for in a model of layered dielectrics. Each charge has the lowest form that a search found near that site with the charge kept at the defect. Where a level lies outside the stack's gap, one of its charges is only metastable, and may lie several eV over a form that gives its carrier to the bands. A layer's band edges are calculated apart, in the same functional on a k-mesh, and lined up by the potential at its inner atoms. They are the bulk material's, and lack a thin layer's confinement, though a monolayer's are those of the lone sheet. A crystal's have r²SCAN's shift from spin–orbit coupling, which nothing else has, and a glass's lie in the tails of its bands. Against 10 measured levels of dangling bonds at Si and SiC under SiO₂, HSE06 was 0.58 eV off on average (28% of the gap). That failed our check, as it did no better between like cases than predicting no change. On Si its +1/0 levels were on average 0.31 eV too low (28%), and its 0/−1 levels 0.13 eV too high (12%). On SiC those of a C adatom over a second-layer C, which may not be the measured centre, were 2.01 eV too high (62%). Against 46 measured levels of main-group defects in bulk crystals, placed in the middle of such stacks' channels, HSE06 gave a value for 43, and was 0.13 eV off on average (7% of the gap). That missed our marks, but beat predicting no change between like cases. Against 24 measured levels of transition metals placed likewise, HSE06 was 0.18 eV off on average (13% of the gap). That passed our check. Against 9 measured levels in insulators, which are less surely assigned, HSE06 gave a value for 7, and was 0.54 eV off on average (8% of the insulator's calculated gap), mostly too low. That missed our marks, but beat predicting no change between like cases. Against 36 measured valence offsets at insulators, HSE06 was 0.73 eV off on average (36% of their size), mostly too low. That missed our marks, but beat predicting no change between like cases. HSE06's isotropic hyperfine couplings were a median of 22% from 9 measured ones. That missed our marks, but beat predicting no change between like cases."], "members": [{"member": "5.5 Å into the amorphous Al₂O₃ from interface 1, amorphous ZrO₂ under amorphous Al₂O₃ (started beside O185)", "note": "Its own record counts from the other face of amorphous ZrO₂, whose edge differs by +0.06 eV in HSE06. In charge 0 the atoms ended in different forms in HSE06 and r²SCAN, so part of their difference is one of structure. In HSE06's charge 0, −1 and −2 the stack has rebonded well beyond the defect, and an atom over 5 Å away has moved by over 1 Å. Its energy and levels include that rearrangement. In HSE06's charge 0 the atoms that have moved or rebonded reach nearly or right across the cell, so that form may need its own periodic images. ", "HSE06": 3.23, "HISS": 3.79, "r²SCAN": 2.18}, {"member": "4.9 Å into the amorphous Al₂O₃ from interface 2, amorphous ZrO₂ over amorphous Al₂O₃ (started beside O203)", "note": "In HSE06's charge 0, −1 and −2 the added atom has displaced one of the stack's own, which leaves O174 as the interstitial. A cell of twice the area moves HSE06's energy of charge −2 by +0.24 eV, so the values aren't converged to better than that.", "HSE06": 3.34, "HISS": 3.84, "r²SCAN": 2.23}, {"member": "4.9 Å into the amorphous Al₂O₃ from interface 2, amorphous ZrO₂ over amorphous Al₂O₃ (started beside O214)", "note": "In HSE06's charge −1 and −2 the added atom has displaced one of the stack's own, which leaves O174 as the interstitial. A cell of twice the area moves HSE06's energy of charge −2 by +0.16 eV, so the values aren't converged to better than that.", "HSE06": 3.34, "HISS": 3.84, "r²SCAN": 2.23}, {"member": "1.0 Å into the amorphous Al₂O₃ from interface 2, amorphous ZrO₂ over amorphous Al₂O₃ (started beside O202)", "note": "In HSE06's charge −2 the added atom has displaced one of the stack's own, which leaves O46 as the interstitial. A cell of twice the area moves HSE06's energy of charge −2 by +0.28 eV, so the values aren't converged to better than that.", "HSE06": 3.2, "HISS": 3.75, "r²SCAN": 2.16}, {"member": "0.2 Å into the amorphous Al₂O₃ from interface 2, amorphous ZrO₂ over amorphous Al₂O₃ (started beside O230)", "note": "In HSE06's charge −2 the added atom has displaced one of the stack's own, which leaves O113 as the interstitial. A cell of twice the area moves HSE06's energy of charge −2 by +0.25 eV, so the values aren't converged to better than that.", "HSE06": 3.16, "HISS": 3.71, "r²SCAN": 2.05}, {"member": "0.2 Å into the amorphous Al₂O₃ from interface 2, amorphous ZrO₂ over amorphous Al₂O₃ (started beside O177)", "note": "In a cell of twice the area, charge −2 relaxed to other bonds, which is part of its change there.", "HSE06": 3.16, "HISS": 3.73, "r²SCAN": 2.05}, {"member": "4.5 Å into the amorphous ZrO₂ from interface 2, amorphous ZrO₂ over amorphous Al₂O₃ (started beside O58)", "note": "In HSE06 these atoms have left their sites in the clean stack, by up to 1.5 Å: in charge −2, O229. The energies and levels of such a charge include that rearrangement. In charge +1 the atoms ended in different forms in HSE06 and r²SCAN, so part of their difference is one of structure. In HSE06's charge −2 the added atom has displaced one of the stack's own, which leaves O229 as the interstitial. ", "HSE06": 2.86, "HISS": 3.27, "r²SCAN": 1.78}, {"member": "4.5 Å into the amorphous ZrO₂ from interface 2, amorphous ZrO₂ over amorphous Al₂O₃ (started beside O198)", "note": "In charge +1 the atoms ended in different forms in HSE06 and r²SCAN, so part of their difference is one of structure. In HSE06's charge −1 the added atom has displaced one of the stack's own, which leaves O229 as the interstitial. ", "HSE06": 2.85, "HISS": 3.26, "r²SCAN": 1.77}], "agreement": {"margin": 0.05, "all methods": {"on_each_member's_sign": {"agree": 8, "disagree": 0}, "on_each_pair's_order": {"agree": 20, "disagree": 0, "too_close_to_tell": 8}}, "HISS against HSE06": {"on_each_member's_sign": {"agree": 8, "disagree": 0}, "on_each_pair's_order": {"agree": 20, "disagree": 0, "too_close_to_tell": 8}, "mean_difference": 0.506, "mean_absolute_difference_as_percent_of_the_mean_size": 16.1, "mean_absolute_difference_in_changes_between_members_as_percent_of_their_mean_size": 34.0}, "r²SCAN against HSE06": {"on_each_member's_sign": {"agree": 8, "disagree": 0}, "on_each_pair's_order": {"agree": 20, "disagree": 0, "too_close_to_tell": 8}, "mean_difference": -1.09, "mean_absolute_difference_as_percent_of_the_mean_size": 34.6, "mean_absolute_difference_in_changes_between_members_as_percent_of_their_mean_size": 15.0}}}, {"quantity": "the level 0/−2, in eV over the valence edge of amorphous ZrO₂", "methods_and_checks": ["Plane-wave PAW DFT, with waves that fade out about a cutoff of 510 eV and end at 561, the one k-point (¼, ¼, ¼) and 0.01 eV of Gaussian smearing. The meta-GGA r²SCAN and the screened hybrid HSE06 each relaxed all the atoms, at a fixed lattice. Each cell is a periodic stack of 200 to 350 atoms or so, and a charge's images are corrected for in a model of layered dielectrics. Each charge has the lowest form that a search found near that site with the charge kept at the defect. Where a level lies outside the stack's gap, one of its charges is only metastable, and may lie several eV over a form that gives its carrier to the bands. A layer's band edges are calculated apart, in the same functional on a k-mesh, and lined up by the potential at its inner atoms. They are the bulk material's, and lack a thin layer's confinement, though a monolayer's are those of the lone sheet. A crystal's have r²SCAN's shift from spin–orbit coupling, which nothing else has, and a glass's lie in the tails of its bands. Against 10 measured levels of dangling bonds at Si and SiC under SiO₂, HSE06 was 0.58 eV off on average (28% of the gap). That failed our check, as it did no better between like cases than predicting no change. On Si its +1/0 levels were on average 0.31 eV too low (28%), and its 0/−1 levels 0.13 eV too high (12%). On SiC those of a C adatom over a second-layer C, which may not be the measured centre, were 2.01 eV too high (62%). Against 46 measured levels of main-group defects in bulk crystals, placed in the middle of such stacks' channels, HSE06 gave a value for 43, and was 0.13 eV off on average (7% of the gap). That missed our marks, but beat predicting no change between like cases. Against 24 measured levels of transition metals placed likewise, HSE06 was 0.18 eV off on average (13% of the gap). That passed our check. Against 9 measured levels in insulators, which are less surely assigned, HSE06 gave a value for 7, and was 0.54 eV off on average (8% of the insulator's calculated gap), mostly too low. That missed our marks, but beat predicting no change between like cases. Against 36 measured valence offsets at insulators, HSE06 was 0.73 eV off on average (36% of their size), mostly too low. That missed our marks, but beat predicting no change between like cases. HSE06's isotropic hyperfine couplings were a median of 22% from 9 measured ones. That missed our marks, but beat predicting no change between like cases."], "members": [{"member": "in charge 0, 5.5 Å into the amorphous Al₂O₃ from interface 1, amorphous ZrO₂ under amorphous Al₂O₃; in charge −2, 5.6 Å into the amorphous Al₂O₃ from interface 1, amorphous ZrO₂ under amorphous Al₂O₃ (started beside O185)", "note": "Its own record counts from the other face of amorphous ZrO₂, whose edge differs by +0.06 eV in HSE06. In charge 0 the atoms ended in different forms in HSE06 and r²SCAN, so part of their difference is one of structure. In HSE06's charge 0, −1 and −2 the stack has rebonded well beyond the defect, and an atom over 5 Å away has moved by over 1 Å. Its energy and levels include that rearrangement. In HSE06's charge 0 the atoms that have moved or rebonded reach nearly or right across the cell, so that form may need its own periodic images. ", "HSE06": 1.84, "HISS": 2.38, "r²SCAN": 1.08}, {"member": "in charge 0, 5.1 Å into the amorphous Al₂O₃ from interface 2, amorphous ZrO₂ over amorphous Al₂O₃; in charge −2, 4.4 Å into the amorphous Al₂O₃ from interface 2, amorphous ZrO₂ over amorphous Al₂O₃ (started beside O203)", "note": "In HSE06's charge 0, −1 and −2 the added atom has displaced one of the stack's own, which leaves O174 as the interstitial. A cell of twice the area moves HSE06's energy of charge −2 by +0.24 eV, so the values aren't converged to better than that.", "HSE06": 1.95, "HISS": 2.43, "r²SCAN": 1.13}, {"member": "in charge 0, 2.6 Å into the amorphous Al₂O₃ from interface 2, amorphous ZrO₂ over amorphous Al₂O₃; in charge −2, 4.6 Å into the amorphous Al₂O₃ from interface 2, amorphous ZrO₂ over amorphous Al₂O₃ (started beside O214)", "note": "In HSE06's charge −1 and −2 the added atom has displaced one of the stack's own, which leaves O174 as the interstitial. A cell of twice the area moves HSE06's energy of charge −2 by +0.16 eV, so the values aren't converged to better than that.", "HSE06": 1.96, "HISS": 2.46, "TASK": 1.19, "r²SCAN": 1.14}, {"member": "in charge 0, 0.2 Å into the amorphous Al₂O₃ from interface 2, amorphous ZrO₂ over amorphous Al₂O₃; in charge −2, 0.1 Å into the amorphous Al₂O₃ from interface 2, amorphous ZrO₂ over amorphous Al₂O₃ (started beside O177)", "note": "In a cell of twice the area, charge −2 relaxed to other bonds, which is part of its change there.", "HISS": 2.61, "TASK": 1.26, "r²SCAN": 1.29}, {"member": "in charge 0, 1.2 Å into the amorphous Al₂O₃ from interface 2, amorphous ZrO₂ over amorphous Al₂O₃; in charge −2, 1.5 Å into the amorphous ZrO₂ from interface 2, amorphous ZrO₂ over amorphous Al₂O₃ (started beside O202)", "note": "In HSE06's charge −2 the added atom has displaced one of the stack's own, which leaves O46 as the interstitial. A cell of twice the area moves HSE06's energy of charge −2 by +0.28 eV, so the values aren't converged to better than that.", "HSE06": 2.16, "HISS": 2.68, "TASK": 1.45, "r²SCAN": 1.38}, {"member": "in charge 0, 0.2 Å into the amorphous Al₂O₃ from interface 2, amorphous ZrO₂ over amorphous Al₂O₃; in charge −2, 1.9 Å into the amorphous ZrO₂ from interface 2, amorphous ZrO₂ over amorphous Al₂O₃ (started beside O230)", "note": "In HSE06's charge −2 the added atom has displaced one of the stack's own, which leaves O113 as the interstitial. A cell of twice the area moves HSE06's energy of charge −2 by +0.25 eV, so the values aren't converged to better than that.", "HSE06": 2.01, "HISS": 2.51, "TASK": 1.3, "r²SCAN": 1.24}, {"member": "in charge 0, 3.2 Å into the amorphous ZrO₂ from interface 2, amorphous ZrO₂ over amorphous Al₂O₃; in charge −2, 2.7 Å into the amorphous ZrO₂ from interface 2, amorphous ZrO₂ over amorphous Al₂O₃ (started beside O198)", "note": "In charge +1 the atoms ended in different forms in HSE06 and r²SCAN, so part of their difference is one of structure. In HSE06's charge −1 the added atom has displaced one of the stack's own, which leaves O229 as the interstitial. ", "HSE06": 1.8, "HISS": 2.28, "TASK": 1.1, "r²SCAN": 1.03}, {"member": "in charge 0, 4.4 Å into the amorphous ZrO₂ from interface 2, amorphous ZrO₂ over amorphous Al₂O₃; in charge −2, 2.7 Å into the amorphous ZrO₂ from interface 2, amorphous ZrO₂ over amorphous Al₂O₃ (started beside O58)", "note": "In HSE06 these atoms have left their sites in the clean stack, by up to 1.5 Å: in charge −2, O229. The energies and levels of such a charge include that rearrangement. In charge +1 the atoms ended in different forms in HSE06 and r²SCAN, so part of their difference is one of structure. In HSE06's charge −2 the added atom has displaced one of the stack's own, which leaves O229 as the interstitial. ", "HSE06": 1.81, "HISS": 2.29, "TASK": 1.12, "r²SCAN": 1.03}]}, {"quantity": "the level −1/−2, in eV over the valence edge of amorphous ZrO₂", "methods_and_checks": ["Plane-wave PAW DFT, with waves that fade out about a cutoff of 510 eV and end at 561, the one k-point (¼, ¼, ¼) and 0.01 eV of Gaussian smearing. The meta-GGA r²SCAN and the screened hybrid HSE06 each relaxed all the atoms, at a fixed lattice. Each cell is a periodic stack of 200 to 350 atoms or so, and a charge's images are corrected for in a model of layered dielectrics. Each charge has the lowest form that a search found near that site with the charge kept at the defect. Where a level lies outside the stack's gap, one of its charges is only metastable, and may lie several eV over a form that gives its carrier to the bands. A layer's band edges are calculated apart, in the same functional on a k-mesh, and lined up by the potential at its inner atoms. They are the bulk material's, and lack a thin layer's confinement, though a monolayer's are those of the lone sheet. A crystal's have r²SCAN's shift from spin–orbit coupling, which nothing else has, and a glass's lie in the tails of its bands. Against 10 measured levels of dangling bonds at Si and SiC under SiO₂, HSE06 was 0.58 eV off on average (28% of the gap). That failed our check, as it did no better between like cases than predicting no change. On Si its +1/0 levels were on average 0.31 eV too low (28%), and its 0/−1 levels 0.13 eV too high (12%). On SiC those of a C adatom over a second-layer C, which may not be the measured centre, were 2.01 eV too high (62%). Against 46 measured levels of main-group defects in bulk crystals, placed in the middle of such stacks' channels, HSE06 gave a value for 43, and was 0.13 eV off on average (7% of the gap). That missed our marks, but beat predicting no change between like cases. Against 24 measured levels of transition metals placed likewise, HSE06 was 0.18 eV off on average (13% of the gap). That passed our check. Against 9 measured levels in insulators, which are less surely assigned, HSE06 gave a value for 7, and was 0.54 eV off on average (8% of the insulator's calculated gap), mostly too low. That missed our marks, but beat predicting no change between like cases. Against 36 measured valence offsets at insulators, HSE06 was 0.73 eV off on average (36% of their size), mostly too low. That missed our marks, but beat predicting no change between like cases. HSE06's isotropic hyperfine couplings were a median of 22% from 9 measured ones. That missed our marks, but beat predicting no change between like cases."], "members": [{"member": "in charge −1, 5.5 Å into the amorphous Al₂O₃ from interface 1, amorphous ZrO₂ under amorphous Al₂O₃; in charge −2, 5.6 Å into the amorphous Al₂O₃ from interface 1, amorphous ZrO₂ under amorphous Al₂O₃ (started beside O185)", "note": "In HSE06 these two charges are never the lowest together. Its own record counts from the other face of amorphous ZrO₂, whose edge differs by +0.06 eV in HSE06. In charge 0 the atoms ended in different forms in HSE06 and r²SCAN, so part of their difference is one of structure. In HSE06's charge 0, −1 and −2 the stack has rebonded well beyond the defect, and an atom over 5 Å away has moved by over 1 Å. Its energy and levels include that rearrangement. In HSE06's charge 0 the atoms that have moved or rebonded reach nearly or right across the cell, so that form may need its own periodic images. ", "HSE06": 1.84, "HISS": 2.31, "TASK": 1.27, "r²SCAN": 1.23}, {"member": "in charge −1, 4.9 Å into the amorphous Al₂O₃ from interface 2, amorphous ZrO₂ over amorphous Al₂O₃; in charge −2, 4.6 Å into the amorphous Al₂O₃ from interface 2, amorphous ZrO₂ over amorphous Al₂O₃ (started beside O214)", "note": "In HSE06 these two charges are never the lowest together. In HSE06's charge −1 and −2 the added atom has displaced one of the stack's own, which leaves O174 as the interstitial. A cell of twice the area moves HSE06's energy of charge −2 by +0.16 eV, so the values aren't converged to better than that.", "HSE06": 1.76, "HISS": 2.22, "TASK": 1.15, "r²SCAN": 1.1}, {"member": "in charge −1, 4.9 Å into the amorphous Al₂O₃ from interface 2, amorphous ZrO₂ over amorphous Al₂O₃; in charge −2, 4.4 Å into the amorphous Al₂O₃ from interface 2, amorphous ZrO₂ over amorphous Al₂O₃ (started beside O203)", "note": "In HSE06 these two charges are never the lowest together. In HSE06's charge 0, −1 and −2 the added atom has displaced one of the stack's own, which leaves O174 as the interstitial. A cell of twice the area moves HSE06's energy of charge −2 by +0.24 eV, so the values aren't converged to better than that."}, {"member": "in charge −1, 0.2 Å into the amorphous Al₂O₃ from interface 2, amorphous ZrO₂ over amorphous Al₂O₃; in charge −2, 0.1 Å into the amorphous Al₂O₃ from interface 2, amorphous ZrO₂ over amorphous Al₂O₃ (started beside O177)", "note": "In HSE06 these two charges are never the lowest together. In a cell of twice the area, charge −2 relaxed to other bonds, which is part of its change there.", "HSE06": 1.76, "HISS": 2.19, "r²SCAN": 1.15}, {"member": "in charge −1, 1.0 Å into the amorphous Al₂O₃ from interface 2, amorphous ZrO₂ over amorphous Al₂O₃; in charge −2, 1.5 Å into the amorphous ZrO₂ from interface 2, amorphous ZrO₂ over amorphous Al₂O₃ (started beside O202)", "note": "In HSE06 these two charges are never the lowest together. In HSE06's charge −2 the added atom has displaced one of the stack's own, which leaves O46 as the interstitial. A cell of twice the area moves HSE06's energy of charge −2 by +0.28 eV, so the values aren't converged to better than that.", "HSE06": 1.73, "HISS": 2.14, "TASK": 1.06, "r²SCAN": 1.09}, {"member": "in charge −1, 0.2 Å into the amorphous Al₂O₃ from interface 2, amorphous ZrO₂ over amorphous Al₂O₃; in charge −2, 1.9 Å into the amorphous ZrO₂ from interface 2, amorphous ZrO₂ over amorphous Al₂O₃ (started beside O230)", "note": "In HSE06 these two charges are never the lowest together. In HSE06's charge −2 the added atom has displaced one of the stack's own, which leaves O113 as the interstitial. A cell of twice the area moves HSE06's energy of charge −2 by +0.25 eV, so the values aren't converged to better than that.", "HSE06": 1.6, "HISS": 2.01, "TASK": 1.11}, {"member": "in charge −1, 4.5 Å into the amorphous ZrO₂ from interface 2, amorphous ZrO₂ over amorphous Al₂O₃; in charge −2, 2.7 Å into the amorphous ZrO₂ from interface 2, amorphous ZrO₂ over amorphous Al₂O₃ (started beside O198)", "note": "In HSE06 these two charges are never the lowest together. In charge +1 the atoms ended in different forms in HSE06 and r²SCAN, so part of their difference is one of structure. In HSE06's charge −1 the added atom has displaced one of the stack's own, which leaves O229 as the interstitial. ", "HSE06": 1.58, "HISS": 2.08}, {"member": "in charge −1, 4.5 Å into the amorphous ZrO₂ from interface 2, amorphous ZrO₂ over amorphous Al₂O₃; in charge −2, 2.7 Å into the amorphous ZrO₂ from interface 2, amorphous ZrO₂ over amorphous Al₂O₃ (started beside O58)", "note": "In HSE06 these two charges are never the lowest together. In HSE06 these atoms have left their sites in the clean stack, by up to 1.5 Å: in charge −2, O229. The energies and levels of such a charge include that rearrangement. In charge +1 the atoms ended in different forms in HSE06 and r²SCAN, so part of their difference is one of structure. In HSE06's charge −2 the added atom has displaced one of the stack's own, which leaves O229 as the interstitial. ", "HSE06": 1.59, "TASK": 1.03}]}, {"quantity": "the formation energy of charge −2, in eV, with atoms exchanged with their elements and the Fermi level at the valence edge of amorphous ZrO₂", "methods_and_checks": ["Plane-wave PAW DFT, with waves that fade out about a cutoff of 510 eV and end at 561, the one k-point (¼, ¼, ¼) and 0.01 eV of Gaussian smearing. The meta-GGA r²SCAN and the screened hybrid HSE06 each relaxed all the atoms, at a fixed lattice. Each cell is a periodic stack of 200 to 350 atoms or so, and a charge's images are corrected for in a model of layered dielectrics. Each charge has the lowest form that a search found near that site with the charge kept at the defect. Where a level lies outside the stack's gap, one of its charges is only metastable, and may lie several eV over a form that gives its carrier to the bands. A layer's band edges are calculated apart, in the same functional on a k-mesh, and lined up by the potential at its inner atoms. They are the bulk material's, and lack a thin layer's confinement, though a monolayer's are those of the lone sheet. A crystal's have r²SCAN's shift from spin–orbit coupling, which nothing else has, and a glass's lie in the tails of its bands. Against 10 measured levels of dangling bonds at Si and SiC under SiO₂, HSE06 was 0.58 eV off on average (28% of the gap). That failed our check, as it did no better between like cases than predicting no change. On Si its +1/0 levels were on average 0.31 eV too low (28%), and its 0/−1 levels 0.13 eV too high (12%). On SiC those of a C adatom over a second-layer C, which may not be the measured centre, were 2.01 eV too high (62%). Against 46 measured levels of main-group defects in bulk crystals, placed in the middle of such stacks' channels, HSE06 gave a value for 43, and was 0.13 eV off on average (7% of the gap). That missed our marks, but beat predicting no change between like cases. Against 24 measured levels of transition metals placed likewise, HSE06 was 0.18 eV off on average (13% of the gap). That passed our check. Against 9 measured levels in insulators, which are less surely assigned, HSE06 gave a value for 7, and was 0.54 eV off on average (8% of the insulator's calculated gap), mostly too low. That missed our marks, but beat predicting no change between like cases. Against 36 measured valence offsets at insulators, HSE06 was 0.73 eV off on average (36% of their size), mostly too low. That missed our marks, but beat predicting no change between like cases. HSE06's isotropic hyperfine couplings were a median of 22% from 9 measured ones. That missed our marks, but beat predicting no change between like cases."], "members": [{"member": "5.6 Å into the amorphous Al₂O₃ from interface 1, amorphous ZrO₂ under amorphous Al₂O₃ (started beside O185)", "note": "Its own record counts from the other face of amorphous ZrO₂, whose edge differs by +0.06 eV in HSE06. In charge 0 the atoms ended in different forms in HSE06 and r²SCAN, so part of their difference is one of structure. In HSE06's charge 0, −1 and −2 the stack has rebonded well beyond the defect, and an atom over 5 Å away has moved by over 1 Å. Its energy and levels include that rearrangement. In HSE06's charge 0 the atoms that have moved or rebonded reach nearly or right across the cell, so that form may need its own periodic images. ", "HSE06": 5.06, "HISS": 6.11, "r²SCAN": 3.4}, {"member": "4.6 Å into the amorphous Al₂O₃ from interface 2, amorphous ZrO₂ over amorphous Al₂O₃ (started beside O214)", "note": "In HSE06's charge −1 and −2 the added atom has displaced one of the stack's own, which leaves O174 as the interstitial. A cell of twice the area moves HSE06's energy of charge −2 by +0.16 eV, so the values aren't converged to better than that.", "HSE06": 5.11, "HISS": 6.05, "r²SCAN": 3.34}, {"member": "4.4 Å into the amorphous Al₂O₃ from interface 2, amorphous ZrO₂ over amorphous Al₂O₃ (started beside O203)", "note": "In HSE06's charge 0, −1 and −2 the added atom has displaced one of the stack's own, which leaves O174 as the interstitial. A cell of twice the area moves HSE06's energy of charge −2 by +0.24 eV, so the values aren't converged to better than that."}, {"member": "0.1 Å into the amorphous Al₂O₃ from interface 2, amorphous ZrO₂ over amorphous Al₂O₃ (started beside O177)", "note": "In a cell of twice the area, charge −2 relaxed to other bonds, which is part of its change there.", "HSE06": 4.92, "HISS": 5.91, "r²SCAN": 3.2}, {"member": "1.5 Å into the amorphous ZrO₂ from interface 2, amorphous ZrO₂ over amorphous Al₂O₃ (started beside O202)", "note": "In HSE06's charge −2 the added atom has displaced one of the stack's own, which leaves O46 as the interstitial. A cell of twice the area moves HSE06's energy of charge −2 by +0.28 eV, so the values aren't converged to better than that.", "HSE06": 4.92, "HISS": 5.89, "r²SCAN": 3.25}, {"member": "1.9 Å into the amorphous ZrO₂ from interface 2, amorphous ZrO₂ over amorphous Al₂O₃ (started beside O230)", "note": "In HSE06's charge −2 the added atom has displaced one of the stack's own, which leaves O113 as the interstitial. A cell of twice the area moves HSE06's energy of charge −2 by +0.25 eV, so the values aren't converged to better than that.", "HSE06": 4.76, "HISS": 5.72, "r²SCAN": 3.1}, {"member": "2.7 Å into the amorphous ZrO₂ from interface 2, amorphous ZrO₂ over amorphous Al₂O₃ (started beside O198)", "note": "In charge +1 the atoms ended in different forms in HSE06 and r²SCAN, so part of their difference is one of structure. In HSE06's charge −1 the added atom has displaced one of the stack's own, which leaves O229 as the interstitial. ", "HSE06": 4.43, "HISS": 5.34, "r²SCAN": 2.74}, {"member": "2.7 Å into the amorphous ZrO₂ from interface 2, amorphous ZrO₂ over amorphous Al₂O₃ (started beside O58)", "note": "In HSE06 these atoms have left their sites in the clean stack, by up to 1.5 Å: in charge −2, O229. The energies and levels of such a charge include that rearrangement. In charge +1 the atoms ended in different forms in HSE06 and r²SCAN, so part of their difference is one of structure. In HSE06's charge −2 the added atom has displaced one of the stack's own, which leaves O229 as the interstitial. ", "HSE06": 4.45, "HISS": 5.36, "r²SCAN": 2.75}]}, {"quantity": "the level +1/0, in eV over the valence edge of amorphous ZrO₂", "methods_and_checks": ["Plane-wave PAW DFT, with waves that fade out about a cutoff of 510 eV and end at 561, the one k-point (¼, ¼, ¼) and 0.01 eV of Gaussian smearing. The meta-GGA r²SCAN and the screened hybrid HSE06 each relaxed all the atoms, at a fixed lattice. Each cell is a periodic stack of 200 to 350 atoms or so, and a charge's images are corrected for in a model of layered dielectrics. Each charge has the lowest form that a search found near that site with the charge kept at the defect. Where a level lies outside the stack's gap, one of its charges is only metastable, and may lie several eV over a form that gives its carrier to the bands. A layer's band edges are calculated apart, in the same functional on a k-mesh, and lined up by the potential at its inner atoms. They are the bulk material's, and lack a thin layer's confinement, though a monolayer's are those of the lone sheet. A crystal's have r²SCAN's shift from spin–orbit coupling, which nothing else has, and a glass's lie in the tails of its bands. Against 10 measured levels of dangling bonds at Si and SiC under SiO₂, HSE06 was 0.58 eV off on average (28% of the gap). That failed our check, as it did no better between like cases than predicting no change. On Si its +1/0 levels were on average 0.31 eV too low (28%), and its 0/−1 levels 0.13 eV too high (12%). On SiC those of a C adatom over a second-layer C, which may not be the measured centre, were 2.01 eV too high (62%). Against 46 measured levels of main-group defects in bulk crystals, placed in the middle of such stacks' channels, HSE06 gave a value for 43, and was 0.13 eV off on average (7% of the gap). That missed our marks, but beat predicting no change between like cases. Against 24 measured levels of transition metals placed likewise, HSE06 was 0.18 eV off on average (13% of the gap). That passed our check. Against 9 measured levels in insulators, which are less surely assigned, HSE06 gave a value for 7, and was 0.54 eV off on average (8% of the insulator's calculated gap), mostly too low. That missed our marks, but beat predicting no change between like cases. Against 36 measured valence offsets at insulators, HSE06 was 0.73 eV off on average (36% of their size), mostly too low. That missed our marks, but beat predicting no change between like cases. HSE06's isotropic hyperfine couplings were a median of 22% from 9 measured ones. That missed our marks, but beat predicting no change between like cases."], "members": [{"member": "in charge +1, 3.1 Å into the amorphous Al₂O₃ from interface 2, amorphous ZrO₂ over amorphous Al₂O₃; in charge 0, 5.1 Å into the amorphous Al₂O₃ from interface 2, amorphous ZrO₂ over amorphous Al₂O₃ (started beside O203)", "note": "In HSE06 these two charges are never the lowest together. In HSE06's charge 0, −1 and −2 the added atom has displaced one of the stack's own, which leaves O174 as the interstitial. A cell of twice the area moves HSE06's energy of charge −2 by +0.24 eV, so the values aren't converged to better than that.", "HSE06": 1.01, "HISS": 1.48, "TASK": 0.33, "r²SCAN": 0.22}, {"member": "in charge +1, 2.5 Å into the amorphous Al₂O₃ from interface 2, amorphous ZrO₂ over amorphous Al₂O₃; in charge 0, 2.6 Å into the amorphous Al₂O₃ from interface 2, amorphous ZrO₂ over amorphous Al₂O₃ (started beside O214)", "note": "In HSE06 these two charges are never the lowest together. In HSE06's charge −1 and −2 the added atom has displaced one of the stack's own, which leaves O174 as the interstitial. A cell of twice the area moves HSE06's energy of charge −2 by +0.16 eV, so the values aren't converged to better than that.", "HSE06": 0.84, "HISS": 1.2, "TASK": 0.23, "r²SCAN": 0.19}, {"member": "in charge +1, 2.9 Å into the amorphous ZrO₂ from interface 2, amorphous ZrO₂ over amorphous Al₂O₃; in charge 0, 3.2 Å into the amorphous ZrO₂ from interface 2, amorphous ZrO₂ over amorphous Al₂O₃ (started beside O198)", "note": "In charge +1 the atoms ended in different forms in HSE06 and r²SCAN, so part of their difference is one of structure. In HSE06's charge −1 the added atom has displaced one of the stack's own, which leaves O229 as the interstitial. ", "HSE06": 1.24, "HISS": 1.74, "TASK": 0.09, "r²SCAN": 0.5}, {"member": "in charge +1, 3.5 Å into the amorphous ZrO₂ from interface 2, amorphous ZrO₂ over amorphous Al₂O₃; in charge 0, 4.4 Å into the amorphous ZrO₂ from interface 2, amorphous ZrO₂ over amorphous Al₂O₃ (started beside O58)", "note": "In HSE06 these atoms have left their sites in the clean stack, by up to 1.5 Å: in charge −2, O229. The energies and levels of such a charge include that rearrangement. In charge +1 the atoms ended in different forms in HSE06 and r²SCAN, so part of their difference is one of structure. In HSE06's charge −2 the added atom has displaced one of the stack's own, which leaves O229 as the interstitial. ", "HSE06": 1.36, "HISS": 1.85, "TASK": 0.43, "r²SCAN": 0.48}], "agreement": {"margin": 0.05, "HISS against HSE06": {"on_each_member's_sign": {"agree": 4, "disagree": 0}, "on_each_pair's_order": {"agree": 6, "disagree": 0}, "mean_difference": 0.455, "mean_absolute_difference_as_percent_of_the_mean_size": 40.9, "mean_absolute_difference_in_changes_between_members_as_percent_of_their_mean_size": 24.6}, "TASK against HSE06": {"on_each_member's_sign": {"agree": 4, "disagree": 0}, "on_each_pair's_order": {"agree": 4, "disagree": 2}, "mean_difference": -0.843, "mean_absolute_difference_as_percent_of_the_mean_size": 75.7, "mean_absolute_difference_in_changes_between_members_as_percent_of_their_mean_size": 104.5}, "r²SCAN against HSE06": {"on_each_member's_sign": {"agree": 4, "disagree": 0}, "on_each_pair's_order": {"agree": 4, "disagree": 0, "too_close_to_tell": 2}, "mean_difference": -0.765, "mean_absolute_difference_as_percent_of_the_mean_size": 68.8, "mean_absolute_difference_in_changes_between_members_as_percent_of_their_mean_size": 41.3}}}, {"quantity": "the level +2/0, in eV over the valence edge of amorphous ZrO₂", "methods_and_checks": ["Plane-wave PAW DFT, with waves that fade out about a cutoff of 510 eV and end at 561, the one k-point (¼, ¼, ¼) and 0.01 eV of Gaussian smearing. The meta-GGA r²SCAN and the screened hybrid HSE06 each relaxed all the atoms, at a fixed lattice. Each cell is a periodic stack of 200 to 350 atoms or so, and a charge's images are corrected for in a model of layered dielectrics. Each charge has the lowest form that a search found near that site with the charge kept at the defect. Where a level lies outside the stack's gap, one of its charges is only metastable, and may lie several eV over a form that gives its carrier to the bands. A layer's band edges are calculated apart, in the same functional on a k-mesh, and lined up by the potential at its inner atoms. They are the bulk material's, and lack a thin layer's confinement, though a monolayer's are those of the lone sheet. A crystal's have r²SCAN's shift from spin–orbit coupling, which nothing else has, and a glass's lie in the tails of its bands. Against 10 measured levels of dangling bonds at Si and SiC under SiO₂, HSE06 was 0.58 eV off on average (28% of the gap). That failed our check, as it did no better between like cases than predicting no change. On Si its +1/0 levels were on average 0.31 eV too low (28%), and its 0/−1 levels 0.13 eV too high (12%). On SiC those of a C adatom over a second-layer C, which may not be the measured centre, were 2.01 eV too high (62%). Against 46 measured levels of main-group defects in bulk crystals, placed in the middle of such stacks' channels, HSE06 gave a value for 43, and was 0.13 eV off on average (7% of the gap). That missed our marks, but beat predicting no change between like cases. Against 24 measured levels of transition metals placed likewise, HSE06 was 0.18 eV off on average (13% of the gap). That passed our check. Against 9 measured levels in insulators, which are less surely assigned, HSE06 gave a value for 7, and was 0.54 eV off on average (8% of the insulator's calculated gap), mostly too low. That missed our marks, but beat predicting no change between like cases. Against 36 measured valence offsets at insulators, HSE06 was 0.73 eV off on average (36% of their size), mostly too low. That missed our marks, but beat predicting no change between like cases. HSE06's isotropic hyperfine couplings were a median of 22% from 9 measured ones. That missed our marks, but beat predicting no change between like cases."], "members": [{"member": "in charge +2, 2.2 Å into the amorphous Al₂O₃ from interface 2, amorphous ZrO₂ over amorphous Al₂O₃; in charge 0, 5.1 Å into the amorphous Al₂O₃ from interface 2, amorphous ZrO₂ over amorphous Al₂O₃ (started beside O203)", "note": "In HSE06's charge 0, −1 and −2 the added atom has displaced one of the stack's own, which leaves O174 as the interstitial. A cell of twice the area moves HSE06's energy of charge −2 by +0.24 eV, so the values aren't converged to better than that.", "HSE06": 1.13, "HISS": 1.56, "TASK": 0.5, "r²SCAN": 0.33}, {"member": "in charge +2, 2.5 Å into the amorphous Al₂O₃ from interface 2, amorphous ZrO₂ over amorphous Al₂O₃; in charge 0, 2.6 Å into the amorphous Al₂O₃ from interface 2, amorphous ZrO₂ over amorphous Al₂O₃ (started beside O214)", "note": "In HSE06's charge −1 and −2 the added atom has displaced one of the stack's own, which leaves O174 as the interstitial. A cell of twice the area moves HSE06's energy of charge −2 by +0.16 eV, so the values aren't converged to better than that.", "HISS": 1.58, "TASK": 0.53}]}, {"quantity": "the formation energy of charge +1, in eV, with atoms exchanged with their elements and the Fermi level at the valence edge of amorphous ZrO₂", "methods_and_checks": ["Plane-wave PAW DFT, with waves that fade out about a cutoff of 510 eV and end at 561, the one k-point (¼, ¼, ¼) and 0.01 eV of Gaussian smearing. The meta-GGA r²SCAN and the screened hybrid HSE06 each relaxed all the atoms, at a fixed lattice. Each cell is a periodic stack of 200 to 350 atoms or so, and a charge's images are corrected for in a model of layered dielectrics. Each charge has the lowest form that a search found near that site with the charge kept at the defect. Where a level lies outside the stack's gap, one of its charges is only metastable, and may lie several eV over a form that gives its carrier to the bands. A layer's band edges are calculated apart, in the same functional on a k-mesh, and lined up by the potential at its inner atoms. They are the bulk material's, and lack a thin layer's confinement, though a monolayer's are those of the lone sheet. A crystal's have r²SCAN's shift from spin–orbit coupling, which nothing else has, and a glass's lie in the tails of its bands. Against 10 measured levels of dangling bonds at Si and SiC under SiO₂, HSE06 was 0.58 eV off on average (28% of the gap). That failed our check, as it did no better between like cases than predicting no change. On Si its +1/0 levels were on average 0.31 eV too low (28%), and its 0/−1 levels 0.13 eV too high (12%). On SiC those of a C adatom over a second-layer C, which may not be the measured centre, were 2.01 eV too high (62%). Against 46 measured levels of main-group defects in bulk crystals, placed in the middle of such stacks' channels, HSE06 gave a value for 43, and was 0.13 eV off on average (7% of the gap). That missed our marks, but beat predicting no change between like cases. Against 24 measured levels of transition metals placed likewise, HSE06 was 0.18 eV off on average (13% of the gap). That passed our check. Against 9 measured levels in insulators, which are less surely assigned, HSE06 gave a value for 7, and was 0.54 eV off on average (8% of the insulator's calculated gap), mostly too low. That missed our marks, but beat predicting no change between like cases. Against 36 measured valence offsets at insulators, HSE06 was 0.73 eV off on average (36% of their size), mostly too low. That missed our marks, but beat predicting no change between like cases. HSE06's isotropic hyperfine couplings were a median of 22% from 9 measured ones. That missed our marks, but beat predicting no change between like cases."], "members": [{"member": "3.1 Å into the amorphous Al₂O₃ from interface 2, amorphous ZrO₂ over amorphous Al₂O₃ (started beside O203)", "note": "In HSE06's charge 0, −1 and −2 the added atom has displaced one of the stack's own, which leaves O174 as the interstitial. A cell of twice the area moves HSE06's energy of charge −2 by +0.24 eV, so the values aren't converged to better than that.", "HSE06": 0.08, "HISS": -0.41, "r²SCAN": 0.72}, {"member": "2.5 Å into the amorphous Al₂O₃ from interface 2, amorphous ZrO₂ over amorphous Al₂O₃ (started beside O214)", "note": "In HSE06's charge −1 and −2 the added atom has displaced one of the stack's own, which leaves O174 as the interstitial. A cell of twice the area moves HSE06's energy of charge −2 by +0.16 eV, so the values aren't converged to better than that.", "HISS": -0.08}, {"member": "2.9 Å into the amorphous ZrO₂ from interface 2, amorphous ZrO₂ over amorphous Al₂O₃ (started beside O198)", "note": "In charge +1 the atoms ended in different forms in HSE06 and r²SCAN, so part of their difference is one of structure. In HSE06's charge −1 the added atom has displaced one of the stack's own, which leaves O229 as the interstitial. ", "HSE06": -0.4, "r²SCAN": 0.18}, {"member": "3.5 Å into the amorphous ZrO₂ from interface 2, amorphous ZrO₂ over amorphous Al₂O₃ (started beside O58)", "note": "In HSE06 these atoms have left their sites in the clean stack, by up to 1.5 Å: in charge −2, O229. The energies and levels of such a charge include that rearrangement. In charge +1 the atoms ended in different forms in HSE06 and r²SCAN, so part of their difference is one of structure. In HSE06's charge −2 the added atom has displaced one of the stack's own, which leaves O229 as the interstitial. ", "HSE06": -0.53, "HISS": -1.08, "r²SCAN": 0.2}]}, {"quantity": "the level +2/+1, in eV over the valence edge of amorphous ZrO₂", "methods_and_checks": ["Plane-wave PAW DFT, with waves that fade out about a cutoff of 510 eV and end at 561, the one k-point (¼, ¼, ¼) and 0.01 eV of Gaussian smearing. The meta-GGA r²SCAN and the screened hybrid HSE06 each relaxed all the atoms, at a fixed lattice. Each cell is a periodic stack of 200 to 350 atoms or so, and a charge's images are corrected for in a model of layered dielectrics. Each charge has the lowest form that a search found near that site with the charge kept at the defect. Where a level lies outside the stack's gap, one of its charges is only metastable, and may lie several eV over a form that gives its carrier to the bands. A layer's band edges are calculated apart, in the same functional on a k-mesh, and lined up by the potential at its inner atoms. They are the bulk material's, and lack a thin layer's confinement, though a monolayer's are those of the lone sheet. A crystal's have r²SCAN's shift from spin–orbit coupling, which nothing else has, and a glass's lie in the tails of its bands. Against 10 measured levels of dangling bonds at Si and SiC under SiO₂, HSE06 was 0.58 eV off on average (28% of the gap). That failed our check, as it did no better between like cases than predicting no change. On Si its +1/0 levels were on average 0.31 eV too low (28%), and its 0/−1 levels 0.13 eV too high (12%). On SiC those of a C adatom over a second-layer C, which may not be the measured centre, were 2.01 eV too high (62%). Against 46 measured levels of main-group defects in bulk crystals, placed in the middle of such stacks' channels, HSE06 gave a value for 43, and was 0.13 eV off on average (7% of the gap). That missed our marks, but beat predicting no change between like cases. Against 24 measured levels of transition metals placed likewise, HSE06 was 0.18 eV off on average (13% of the gap). That passed our check. Against 9 measured levels in insulators, which are less surely assigned, HSE06 gave a value for 7, and was 0.54 eV off on average (8% of the insulator's calculated gap), mostly too low. That missed our marks, but beat predicting no change between like cases. Against 36 measured valence offsets at insulators, HSE06 was 0.73 eV off on average (36% of their size), mostly too low. That missed our marks, but beat predicting no change between like cases. HSE06's isotropic hyperfine couplings were a median of 22% from 9 measured ones. That missed our marks, but beat predicting no change between like cases."], "members": [{"member": "in charge +2, 2.2 Å into the amorphous Al₂O₃ from interface 2, amorphous ZrO₂ over amorphous Al₂O₃; in charge +1, 3.1 Å into the amorphous Al₂O₃ from interface 2, amorphous ZrO₂ over amorphous Al₂O₃ (started beside O203)", "note": "In HSE06 these two charges are never the lowest together. In HSE06's charge 0, −1 and −2 the added atom has displaced one of the stack's own, which leaves O174 as the interstitial. A cell of twice the area moves HSE06's energy of charge −2 by +0.24 eV, so the values aren't converged to better than that.", "HSE06": 1.26, "HISS": 1.65, "TASK": 0.66, "r²SCAN": 0.44}, {"member": "in charge +2, 2.5 Å into the amorphous Al₂O₃ from interface 2, amorphous ZrO₂ over amorphous Al₂O₃; in charge +1, 2.5 Å into the amorphous Al₂O₃ from interface 2, amorphous ZrO₂ over amorphous Al₂O₃ (started beside O214)", "note": "In HSE06 these two charges are never the lowest together. In HSE06's charge −1 and −2 the added atom has displaced one of the stack's own, which leaves O174 as the interstitial. A cell of twice the area moves HSE06's energy of charge −2 by +0.16 eV, so the values aren't converged to better than that.", "HSE06": 1.5, "HISS": 1.96, "TASK": 0.83}, {"member": "in charge +2, 2.0 Å into the amorphous ZrO₂ from interface 2, amorphous ZrO₂ over amorphous Al₂O₃; in charge +1, 2.9 Å into the amorphous ZrO₂ from interface 2, amorphous ZrO₂ over amorphous Al₂O₃ (started beside O198)", "note": "In charge +1 the atoms ended in different forms in HSE06 and r²SCAN, so part of their difference is one of structure. In HSE06's charge −1 the added atom has displaced one of the stack's own, which leaves O229 as the interstitial. ", "HSE06": 1.13, "HISS": 1.48, "TASK": 0.72, "r²SCAN": 0.3}, {"member": "in charge +2, 3.9 Å into the amorphous ZrO₂ from interface 2, amorphous ZrO₂ over amorphous Al₂O₃; in charge +1, 3.5 Å into the amorphous ZrO₂ from interface 2, amorphous ZrO₂ over amorphous Al₂O₃ (started beside O58)", "note": "In HSE06 these atoms have left their sites in the clean stack, by up to 1.5 Å: in charge −2, O229. The energies and levels of such a charge include that rearrangement. In charge +1 the atoms ended in different forms in HSE06 and r²SCAN, so part of their difference is one of structure. In HSE06's charge −2 the added atom has displaced one of the stack's own, which leaves O229 as the interstitial. ", "HSE06": 0.41, "HISS": 0.77, "TASK": -0.4, "r²SCAN": -0.24}], "agreement": {"margin": 0.05, "HISS against HSE06": {"on_each_member's_sign": {"agree": 4, "disagree": 0}, "on_each_pair's_order": {"agree": 6, "disagree": 0}, "mean_difference": 0.39, "mean_absolute_difference_as_percent_of_the_mean_size": 36.3, "mean_absolute_difference_in_changes_between_members_as_percent_of_their_mean_size": 10.6}, "TASK against HSE06": {"on_each_member's_sign": {"agree": 3, "disagree": 1}, "on_each_pair's_order": {"agree": 5, "disagree": 1}, "mean_difference": -0.623, "mean_absolute_difference_as_percent_of_the_mean_size": 57.9, "mean_absolute_difference_in_changes_between_members_as_percent_of_their_mean_size": 37.4}, "r²SCAN against HSE06": {"on_each_member's_sign": {"agree": 2, "disagree": 1}, "on_each_pair's_order": {"agree": 3, "disagree": 0}, "mean_difference": -0.767, "mean_absolute_difference_as_percent_of_the_mean_size": 82.1, "mean_absolute_difference_in_changes_between_members_as_percent_of_their_mean_size": 21.2}}}, {"quantity": "the formation energy of charge +2, in eV, with atoms exchanged with their elements and the Fermi level at the valence edge of amorphous ZrO₂", "methods_and_checks": ["Plane-wave PAW DFT, with waves that fade out about a cutoff of 510 eV and end at 561, the one k-point (¼, ¼, ¼) and 0.01 eV of Gaussian smearing. The meta-GGA r²SCAN and the screened hybrid HSE06 each relaxed all the atoms, at a fixed lattice. Each cell is a periodic stack of 200 to 350 atoms or so, and a charge's images are corrected for in a model of layered dielectrics. Each charge has the lowest form that a search found near that site with the charge kept at the defect. Where a level lies outside the stack's gap, one of its charges is only metastable, and may lie several eV over a form that gives its carrier to the bands. A layer's band edges are calculated apart, in the same functional on a k-mesh, and lined up by the potential at its inner atoms. They are the bulk material's, and lack a thin layer's confinement, though a monolayer's are those of the lone sheet. A crystal's have r²SCAN's shift from spin–orbit coupling, which nothing else has, and a glass's lie in the tails of its bands. Against 10 measured levels of dangling bonds at Si and SiC under SiO₂, HSE06 was 0.58 eV off on average (28% of the gap). That failed our check, as it did no better between like cases than predicting no change. On Si its +1/0 levels were on average 0.31 eV too low (28%), and its 0/−1 levels 0.13 eV too high (12%). On SiC those of a C adatom over a second-layer C, which may not be the measured centre, were 2.01 eV too high (62%). Against 46 measured levels of main-group defects in bulk crystals, placed in the middle of such stacks' channels, HSE06 gave a value for 43, and was 0.13 eV off on average (7% of the gap). That missed our marks, but beat predicting no change between like cases. Against 24 measured levels of transition metals placed likewise, HSE06 was 0.18 eV off on average (13% of the gap). That passed our check. Against 9 measured levels in insulators, which are less surely assigned, HSE06 gave a value for 7, and was 0.54 eV off on average (8% of the insulator's calculated gap), mostly too low. That missed our marks, but beat predicting no change between like cases. Against 36 measured valence offsets at insulators, HSE06 was 0.73 eV off on average (36% of their size), mostly too low. That missed our marks, but beat predicting no change between like cases. HSE06's isotropic hyperfine couplings were a median of 22% from 9 measured ones. That missed our marks, but beat predicting no change between like cases."], "members": [{"member": "2.5 Å into the amorphous Al₂O₃ from interface 2, amorphous ZrO₂ over amorphous Al₂O₃ (started beside O214)", "note": "In HSE06's charge −1 and −2 the added atom has displaced one of the stack's own, which leaves O174 as the interstitial. A cell of twice the area moves HSE06's energy of charge −2 by +0.16 eV, so the values aren't converged to better than that.", "HISS": -2.04}, {"member": "2.2 Å into the amorphous Al₂O₃ from interface 2, amorphous ZrO₂ over amorphous Al₂O₃ (started beside O203)", "note": "In HSE06's charge 0, −1 and −2 the added atom has displaced one of the stack's own, which leaves O174 as the interstitial. A cell of twice the area moves HSE06's energy of charge −2 by +0.24 eV, so the values aren't converged to better than that.", "HISS": -2.06}, {"member": "2.0 Å into the amorphous ZrO₂ from interface 2, amorphous ZrO₂ over amorphous Al₂O₃ (started beside O198)", "note": "In charge +1 the atoms ended in different forms in HSE06 and r²SCAN, so part of their difference is one of structure. In HSE06's charge −1 the added atom has displaced one of the stack's own, which leaves O229 as the interstitial. ", "HSE06": -1.53, "HISS": -2.44, "r²SCAN": -0.12}, {"member": "3.9 Å into the amorphous ZrO₂ from interface 2, amorphous ZrO₂ over amorphous Al₂O₃ (started beside O58)", "note": "In HSE06 these atoms have left their sites in the clean stack, by up to 1.5 Å: in charge −2, O229. The energies and levels of such a charge include that rearrangement. In charge +1 the atoms ended in different forms in HSE06 and r²SCAN, so part of their difference is one of structure. In HSE06's charge −2 the added atom has displaced one of the stack's own, which leaves O229 as the interstitial. ", "HSE06": -0.93, "HISS": -1.85, "r²SCAN": 0.44}]}]}